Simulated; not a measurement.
{"formula": "CaCu4In8", "space_group": "I4/mmm", "property": "optical response and colour of a metal", "method": {"name": "r²SCAN", "program": "dft", "known_error": "In our tests on 21 metals, its reflectance near 633 nm missed the measured one by 4 percentage points in the median, but by 19 to 28 in copper, TiN and AuAl₂, and in an earlier test by 38 in VN."}, "notes": ["The spectrum is that of independent particles, without local fields or spin–orbit coupling. The free electrons' damping isn't calculated, but taken as 0.1 eV. The transitions between bands are smeared by 0.1 eV, and their lifetimes, which would smooth peaks and dips, are left out.", "A reflectance is a flat surface's at normal incidence, and the colour is that of its mirror reflection in daylight. They and ε are means over polarisations. The film is free-standing and has that mean ε, and the sunlight is AM1.5G. The sphere is far smaller than the wavelength, and a value for a range is a mean over photon energy.", "r²SCAN puts the filled d bands of Cu too high, so any transitions from them begin too low, in a true metal by some tenths of an eV.", "The lowest plasmon is taken as the first energy at which ε₁ rises through zero with an ε₂ under 2, or under 5 if that zero is sharp. The strongest peak of energy loss can lie far higher. Over 8 eV ε₁ often grazes zero, so the plasmon can be many eV wide, and another zero could have counted. Its energy hasn't been tested against measurement."], "values": {"unscreened_plasma_energy_of_free_electrons_eV": 5.07, "polarisation_of_plasmon_and_onset": "none, as they are those of the mean ε", "lowest_plasmon_eV": 11.83, "interband_onset_eV": null, "reflectance_percent": {"450 nm": 78, "550 nm": 76, "633 nm": 77, "650 nm": 77}, "permittivity_at_633_nm": {"ε1": -25, "ε2": 29}, "interband_ε2": {"0.5 eV": 124, "0.75 eV": 80, "1 eV": 83, "1.25 eV": 63, "1.5 eV": 46, "2 eV": 27, "3 eV": 9.5, "5 eV": 4.1}, "plasmonic_quality_−ε1/ε2_at_633_nm": 0.89, "colour_CIELAB": {"L*": 90, "a*": 0, "b*": -1, "C*": 1}, "sunlight_absorbed_by_an_opaque_piece_percent": 23, "daylight_through_a_10_nm_film_percent": 14, "width_of_hyperbolic_range_eV": 0.0, "absorption_of_a_small_sphere_in_water_um2_per_um3": {"400 to 700 nm": 8.5, "700 to 1350 nm": 2.1}, "mean_interband_ε2_from_800_to_2500_nm": 75}, "structure": {"cell": {"a": 9.611, "c": 5.648}, "sites": [["Ca", "2a", 0, 0, 0], ["Cu", "8f", 0.25, 0.25, 0.25], ["In", "8i", 0.3377, 0, 0], ["In", "8j", 0.2809, 0.5, 0]], "relaxed_in": "r²SCAN", "starting_structure": "a guess, made by putting other elements into another crystal's structure, and relaxing or resizing it with learned potentials"}, "ground_state": {"method": "r²SCAN", "program": "dft", "energy_above_hull_meV_per_atom": 98, "magnetic_order": "none"}, "notes_on_the_results": {"notes": ["With the transitions between bands, the lowest plasmon lies at 11.83 eV, where the mean ε₁ rises through zero and ε₂, with the free electrons' part, is 0.43.", "The mean ε₂ of the transitions between bands is already over 1 at 0.3 eV, the lowest energy that is looked at, so no onset is given. A clear window, in which it stays under 1 just above the plasmon, is looked for only where the plasmon lies under 5 eV.", "The absorption of a small sphere of it in water has no strong, clear peak between 0.5 and 5 eV, but rises to 102 μm² per μm³ by 5 eV. The sphere's plasmon needs ε₁ near −3.5 and a small ε₂."]}, "run_times": {"this_property": ["r²SCAN single point with independent-particle optics (13 atoms, 256 k-points, 128-point k-mesh for the optics, 177 bands, k·p interpolation between the k-points): 2.8 min on 4 vCPUs (Intel Xeon)."]}}